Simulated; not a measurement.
{"material": "amorphous SiO₂/largely crystalline HfO₂ with an oxide layer of 50% La and 50% Zr", "family": "dipole layers between amorphous silica and largely crystalline hafnia", "design": {"dopant": "Zr", "codopant": "La", "share": 50}, "added_cations_1e14_per_cm2": {"La": 3.63, "Zr": 3.63}, "method": "Learned potentials made this structure. NEP89 quenched the two films, and PET-MAD relaxed them, and then, with every mass set to 25 u, melted the middle of the stack at 5000 K, held it at 3200 K for 4.5 ps, cooled it to 1400 K in 9 ps and then to 100 K, and relaxed it. r²SCAN at 500 eV (PAW, Γ point, dipole correction) then relaxed it for up to 12 steps, towards 0.12 eV/Å. Atoms tagged 0 stayed where the potentials put them, and those tagged 2 moved as one body. The undoped stacks' and crystalline oxides' values were calculated beforehand in the DFT code, with the same PAW files. A threshold shift is the vacuum step of a blank, which is the same stack with a layer of HfO₂, less this stack's.", "check_against_measurements": "This method missed its check: for six elements, differences between mean shifts were 0.32 V off, where 0.25 was allowed and predicting no change gives 0.44. That supports a large change's direction, and not its size. The other quantities are unchecked. No measured shift was compared for Zr.", "limits": "There is no silicon channel, gate metal or fixed charge, and the layer was put at the interface by hand. The potentials have no explicit long-range electrostatics. PET-MAD's energies favour large dipoles more than r²SCAN's do, so it probably exaggerates differences between layers. The slab's free faces can set its gap. The melt's height is fixed by an assumed volume for each oxide, which the added thickness mostly repeats.", "note": "This is one small glass. Its step scatters from glass to glass by 0.6 to 1.2 V, depending on the layer, so only the mean of many is a prediction. A state's shares are as the DFT code divides it among the atoms, and another division would give other shares.", "zero_of_the_shifts": "The blank only adds HfO₂ to HfO₂, which should shift nothing, yet its vacuum step lies 0.26 ± 0.05 V from that of the stack with no layer, for an unknown cause. So the zero of these shifts is unsure by about that much, and those from the blank were mostly more negative than the measured ones.", "threshold_shift_of_all_cells_V": {"mean": -0.437, "standard_error": 0.067, "cells": 128, "mean_from_the_stack_with_no_layer": -0.173}, "r2SCAN": {"vacuum_step_hafnia_less_silica_eV": -1.709, "slab_gap_eV": 4.215, "highest_filled_state_shares": {"O": 0.95, "Si": 0.0, "Hf": 0.04, "Zr": 0.0, "La": 0.01}, "lowest_empty_state_shares": {"O": 0.39, "Si": 0.0, "Hf": 0.56, "Zr": 0.03, "La": 0.02}, "threshold_shift_V": 0.606, "largest_force_left_eV_per_angstrom": 0.127, "dopants": {"La": {"effective_coordination_number": 5.59, "oxygen_bond_angstrom": 2.416, "share_of_its_oxygens_on_Si": 0.1, "share_of_its_oxygens_on_Hf": 0.76}, "Zr": {"effective_coordination_number": 5.3, "oxygen_bond_angstrom": 2.081, "share_of_its_oxygens_on_Si": 0.37, "share_of_its_oxygens_on_Hf": 0.47}}, "Si_O_Si_bridges": 44, "oxygens_on_one_Si": 8, "O_O_bonds": 0}, "structure_from_the_learned_potentials": {"cell_angstrom": [10.5, 10.5, 29.0], "elements": "O Si O Si O O Si Si O Si O Si O O O O Si O O O O Si Si O O O Si O O O O O Si O O O O Si O O O O Si O O Si Si Si O O O Si O O Si O O O O O O Si Si O O O O O Si Si Si Si O O O O O Hf O Hf O Hf O O O O Hf O O O Hf O O O Hf Hf O O O O O Hf O O O Hf O O O O O Hf Hf Hf Hf Hf Hf O O Hf O O O O Hf Hf O Hf O O Hf O Hf O O O O Hf Hf Hf O O O O O Zr O O La O Zr O O La O O La Zr O O O O La O Zr O", "tags": "1100011110000011101010000110011010101000100101000000110010011111111111001212111211112212122112111112212212221221121221222122121222221111221212111111111111111111111111", "positions_angstrom": [[9.765, 7.125, 12.105], [7.0, 2.466, 11.168], [5.775, 4.204, 5.487], [0.482, 7.724, 6.13], [7.397, 4.171, 7.497], [2.66, 3.626, 9.919], [5.566, 10.424, 10.841], [5.074, 9.163, 13.594], [4.708, 5.377, 12.998], [7.151, 4.893, 6.05], [1.87, 5.605, 8.366], [2.647, 4.184, 8.376], [4.549, 8.046, 6.388], [10.038, 4.964, 7.362], [9.142, 4.743, 12.046], [6.263, 5.911, 11.041], [5.938, 6.939, 9.857], [0.224, 9.252, 5.586], [7.371, 7.762, 9.79], [6.677, 8.81, 7.501], [7.025, 2.779, 9.585], [1.114, 0.074, 6.039], [10.056, 5.0, 5.731], [2.691, 8.866, 8.291], [0.391, 0.531, 7.407], [2.419, 6.521, 13.091], [1.742, 3.736, 11.271], [0.072, 7.45, 7.706], [1.223, 1.496, 5.257], [9.807, 6.041, 9.654], [10.242, 0.061, 11.878], [8.544, 4.627, 5.226], [3.326, 8.785, 9.857], [0.797, 4.043, 5.25], [0.662, 2.548, 11.46], [3.434, 2.932, 5.542], [6.762, 10.205, 9.743], [5.918, 7.465, 7.019], [4.088, 4.281, 7.641], [10.306, 6.548, 5.248], [3.184, 7.886, 16.095], [8.363, 1.619, 7.592], [0.286, 5.98, 8.386], [1.054, 5.196, 11.186], [2.669, 10.062, 6.092], [6.209, 5.161, 12.495], [9.507, 0.617, 8.214], [7.537, 9.067, 8.847], [5.611, 6.534, 8.312], [2.092, 7.518, 6.078], [8.942, 9.605, 8.319], [4.738, 3.371, 6.444], [8.467, 1.972, 11.664], [9.909, 1.272, 9.608], [7.131, 2.637, 7.982], [1.788, 3.089, 7.504], [5.783, 1.416, 11.378], [5.706, 2.26, 7.215], [6.842, 6.506, 6.082], [7.154, 5.578, 13.762], [4.076, 10.208, 10.187], [9.949, 1.488, 11.19], [3.192, 5.133, 13.417], [4.547, 7.735, 10.166], [2.656, 3.822, 12.617], [3.532, 8.863, 13.243], [5.88, 7.964, 14.274], [2.208, 8.388, 11.022], [2.264, 8.087, 12.664], [10.037, 5.764, 11.205], [1.808, 2.898, 5.866], [3.081, 8.616, 6.726], [3.93, 4.07, 17.472], [2.167, 8.996, 23.77], [5.549, 5.176, 20.224], [5.667, 8.994, 23.766], [3.82, 6.328, 18.619], [0.61, 6.21, 19.195], [4.072, 9.393, 18.476], [3.918, 2.596, 23.332], [3.882, 1.233, 17.341], [3.869, 4.256, 19.522], [10.394, 8.114, 18.311], [9.435, 2.58, 16.168], [3.92, 4.066, 21.941], [7.419, 4.065, 21.95], [3.952, 7.871, 19.853], [2.176, 6.553, 23.714], [2.271, 10.437, 20.181], [0.417, 4.069, 21.953], [7.417, 2.592, 23.336], [1.311, 6.0, 17.144], [6.662, 9.191, 16.567], [9.167, 6.552, 23.721], [3.94, 0.984, 19.461], [0.532, 9.501, 19.609], [0.46, 5.085, 14.503], [9.654, 10.168, 16.015], [2.062, 5.095, 20.164], [2.171, 3.745, 23.762], [7.421, 1.34, 21.75], [3.689, 2.777, 16.044], [3.926, 6.594, 21.756], [0.41, 1.343, 21.755], [9.098, 2.649, 20.19], [5.67, 5.183, 22.238], [0.415, 9.314, 21.956], [7.42, 6.592, 21.759], [8.846, 5.262, 15.924], [3.916, 9.314, 21.949], [9.165, 3.743, 23.77], [3.677, 6.049, 16.63], [0.478, 2.676, 19.799], [3.919, 7.845, 23.342], [0.19, 4.284, 16.306], [0.417, 7.848, 23.349], [9.167, 5.184, 22.246], [1.864, 10.213, 16.28], [5.668, 1.3, 23.702], [7.417, 7.844, 23.346], [3.916, 1.339, 21.75], [9.21, 10.01, 20.17], [7.419, 9.312, 21.952], [5.669, 6.55, 23.715], [0.315, 1.107, 16.614], [0.416, 2.596, 23.34], [5.95, 7.757, 19.853], [5.668, 10.428, 22.233], [0.419, 6.595, 21.764], [9.165, 8.995, 23.774], [2.166, 10.431, 22.239], [5.665, 3.742, 23.762], [7.299, 6.056, 19.534], [5.157, 2.66, 19.592], [4.919, 10.328, 14.773], [7.327, 4.146, 18.739], [2.166, 1.304, 23.706], [9.166, 10.432, 22.24], [7.214, 2.289, 19.693], [2.17, 5.185, 22.24], [8.056, 10.06, 13.635], [9.163, 1.301, 23.713], [6.534, 3.632, 12.158], [9.267, 5.8, 20.035], [2.593, 2.588, 19.629], [9.529, 9.061, 12.948], [5.551, 2.586, 15.434], [0.404, 0.96, 18.596], [7.374, 0.617, 15.437], [5.643, 5.992, 16.287], [9.213, 5.744, 13.843], [1.841, 7.827, 19.85], [5.756, 9.5, 12.158], [7.29, 9.387, 18.857], [5.72, 0.197, 20.144], [3.238, 4.744, 15.024], [0.612, 8.117, 16.005], [7.087, 7.389, 15.782], [1.592, 2.667, 16.009], [0.252, 4.097, 18.419], [0.994, 8.639, 13.548], [7.358, 1.283, 18.026], [7.068, 3.951, 16.529], [7.627, 7.038, 17.85], [3.8, 9.777, 16.476], [8.993, 7.655, 14.684]]}, "structure_after_r2SCAN": {"cell_angstrom": [10.5, 10.5, 29.0], "elements": "O Si O Si O O Si Si O Si O Si O O O O Si O O O O Si Si O O O Si O O O O O Si O O O O Si O O O O Si O O Si Si Si O O O Si O O Si O O O O O O Si Si O O O O O Si Si Si Si O O O O O Hf O Hf O Hf O O O O Hf O O O Hf O O O Hf Hf O O O O O Hf O O O Hf O O O O O Hf Hf Hf Hf Hf Hf O O Hf O O O O Hf Hf O Hf O O Hf O Hf O O O O Hf Hf Hf O O O O O Zr O O La O Zr O O La O O La Zr O O O O La O Zr O", "tags": "1100011110000011101010000110011010101000100101000000110010011111111111001212111211112212122112111112212212221221121221222122121222221111221212111111111111111111111111", "positions_angstrom": [[9.829, 7.169, 12.152], [7.036, 2.473, 11.149], [5.775, 4.204, 5.487], [0.482, 7.724, 6.13], [7.397, 4.171, 7.497], [2.671, 3.617, 9.9], [5.568, 10.488, 10.733], [5.114, 9.238, 13.4], [4.844, 5.211, 13.006], [7.151, 4.893, 6.05], [1.87, 5.605, 8.366], [2.647, 4.184, 8.376], [4.549, 8.046, 6.388], [10.038, 4.964, 7.362], [9.242, 4.763, 12.034], [6.282, 5.926, 11.025], [5.946, 6.96, 9.851], [0.224, 9.252, 5.586], [7.37, 7.786, 9.8], [6.677, 8.81, 7.501], [7.072, 2.805, 9.578], [1.114, 0.074, 6.039], [10.056, 5.0, 5.731], [2.691, 8.866, 8.291], [0.391, 0.531, 7.407], [2.69, 6.51, 12.968], [1.744, 3.756, 11.235], [0.072, 7.45, 7.706], [1.223, 1.496, 5.257], [9.817, 6.062, 9.659], [10.275, 0.146, 12.104], [8.544, 4.627, 5.226], [3.338, 8.804, 9.824], [0.797, 4.043, 5.25], [0.642, 2.587, 11.418], [3.434, 2.932, 5.542], [6.755, 10.274, 9.64], [5.918, 7.465, 7.019], [4.088, 4.281, 7.641], [10.306, 6.548, 5.248], [3.406, 7.73, 15.923], [8.363, 1.619, 7.592], [0.286, 5.98, 8.386], [1.105, 5.241, 11.168], [2.669, 10.062, 6.092], [6.332, 5.18, 12.47], [9.507, 0.617, 8.214], [7.537, 9.067, 8.847], [5.611, 6.534, 8.312], [2.092, 7.518, 6.078], [8.942, 9.605, 8.319], [4.738, 3.371, 6.444], [8.467, 1.917, 11.672], [9.913, 1.152, 9.663], [7.131, 2.637, 7.982], [1.788, 3.089, 7.504], [5.774, 1.47, 11.323], [5.706, 2.26, 7.215], [6.842, 6.506, 6.082], [7.267, 5.686, 13.724], [4.069, 10.247, 10.119], [9.97, 1.465, 11.23], [3.304, 5.064, 13.336], [4.566, 7.768, 10.149], [2.691, 3.788, 12.549], [3.562, 9.016, 13.038], [5.715, 7.936, 14.107], [2.209, 8.356, 10.937], [2.377, 8.055, 12.557], [10.094, 5.85, 11.212], [1.808, 2.898, 5.866], [3.081, 8.616, 6.726], [4.304, 3.891, 17.232], [2.436, 8.878, 23.515], [5.834, 5.041, 19.977], [5.936, 8.876, 23.511], [4.112, 6.161, 18.433], [0.886, 6.067, 19.007], [4.31, 9.271, 18.338], [4.187, 2.479, 23.077], [4.195, 1.077, 17.118], [4.147, 4.11, 19.291], [10.609, 7.949, 18.081], [9.756, 2.334, 15.863], [4.189, 3.948, 21.686], [7.688, 3.947, 21.695], [4.22, 7.706, 19.653], [2.445, 6.435, 23.459], [2.465, 10.385, 19.919], [0.686, 3.951, 21.698], [7.685, 2.474, 23.081], [1.637, 5.819, 17.023], [6.55, 9.187, 16.422], [9.435, 6.434, 23.466], [4.2, 0.855, 19.229], [0.786, 9.359, 19.324], [0.724, 5.239, 14.475], [10.054, 10.038, 15.175], [2.358, 4.998, 19.926], [2.44, 3.627, 23.507], [7.69, 1.222, 21.495], [3.956, 2.588, 15.813], [4.194, 6.477, 21.5], [0.678, 1.225, 21.5], [9.376, 2.536, 19.944], [5.939, 5.066, 21.983], [0.684, 9.197, 21.701], [7.689, 6.475, 21.504], [9.11, 4.903, 15.747], [4.184, 9.196, 21.694], [9.434, 3.626, 23.515], [3.802, 5.895, 16.48], [0.722, 2.348, 19.436], [4.187, 7.728, 23.087], [0.436, 4.047, 16.103], [0.686, 7.73, 23.094], [9.436, 5.067, 21.99], [2.157, 9.979, 16.185], [5.937, 1.183, 23.447], [7.686, 7.727, 23.091], [4.185, 1.222, 21.495], [9.486, 9.9, 19.915], [7.688, 9.194, 21.696], [5.937, 6.432, 23.46], [0.631, 0.871, 16.159], [0.684, 2.479, 23.085], [6.214, 7.623, 19.647], [5.937, 10.31, 21.978], [0.688, 6.477, 21.509], [9.434, 8.878, 23.519], [2.434, 10.314, 21.984], [5.933, 3.625, 23.507], [7.562, 5.928, 19.272], [5.431, 2.52, 19.364], [5.015, 10.412, 14.565], [7.581, 4.016, 18.487], [2.434, 1.187, 23.451], [9.434, 10.314, 21.984], [7.501, 2.171, 19.418], [2.439, 5.067, 21.985], [7.837, 9.722, 13.709], [9.432, 1.184, 23.458], [6.704, 3.661, 12.154], [9.52, 5.66, 19.779], [2.844, 2.474, 19.35], [9.63, 9.142, 13.236], [5.815, 2.524, 15.175], [0.584, 0.724, 18.18], [7.47, 0.687, 15.308], [5.747, 6.014, 16.036], [9.386, 5.692, 13.825], [2.109, 7.716, 19.598], [5.836, 9.513, 11.988], [7.519, 9.249, 18.653], [5.996, 0.073, 19.903], [3.355, 4.594, 14.919], [0.941, 7.837, 15.807], [7.086, 7.474, 15.475], [1.876, 2.442, 15.732], [0.538, 3.88, 18.166], [1.139, 8.476, 13.504], [7.649, 1.096, 17.796], [7.086, 4.111, 16.288], [7.759, 6.893, 17.546], [4.145, 9.578, 16.319], [9.101, 7.52, 14.759]]}, "run_times": ["melt and quench of 2 cells with the learned potential PET-MAD, 64 runs (166 atoms): 2,901 to 5,282 s each on 4 vCPUs (AMD EPYC, Intel Xeon).", "r²SCAN relaxation, 128 runs (166 atoms): 140 to 1,942 s each on 16 vCPUs (AMD EPYC, Intel Xeon).", "HSE06 single point, 4 runs (166 atoms): 425 to 568 s each on 16 vCPUs (AMD EPYC)."]}